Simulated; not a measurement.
{"formula": "BaNiCuAs2", "space_group": "I-4m2", "property": "surface energy and work function", "of": {"face": "(0 0 1)", "termination": "half a plane of Ba, with As at 1.79 Å beneath it as cut"}, "method": {"name": "r²SCAN on a slab", "program": "dft", "known_error": "In our r²SCAN tests, work functions were 0.2 eV too low on average and up to 0.7 (37 faces of 16 crystals), and five elements' mean surface energies within 21% of measurement; compounds' are untested."}, "notes": ["The surface stress is rough: in our test on one face of a metal, it went from 0.8 to 1.9 N/m with the mesh and the thickness.", "The cut leaves half of one plane on each side, and a face that ends in a whole plane can have very different values.", "The cut breaks 23.3 Ba–As (3.43 Å) bonds per nm², for the two new faces together.", "The slab is bare and stoichiometric. A learned potential (PET-OMat) chose its cut and starting positions, from which r²SCAN relaxed it. A reconstruction may have been missed, and no other thickness was tried."], "caution": "Some of these results are doubtful; see the notes after them.", "values": {"surface_energy_J_per_m2": 0.72, "work_function_eV": 1.28, "tensile_surface_stress_averaged_over_directions_N_per_m": 0.5, "outer_atoms_move_out_from_slab_middle_A": {"Ba": -0.43}}, "structure": {"cell": {"a": 4.147, "c": 11.888}, "sites": [["Ba", "2a", 0, 0, 0], ["Ni", "2c", 0, 0.5, 0.25], ["Cu", "2d", 0, 0.5, 0.75], ["As", "4e", 0, 0, 0.3498]], "relaxed_in": "r²SCAN", "starting_structure": "a calculated one from the Alexandria database", "slab": {"atoms": 30, "thickness_A": 17.8, "surface_cell": {"a": 5.86, "b": 5.86, "gamma": 90.0}}}, "ground_state": {"method": "r²SCAN", "program": "dft", "energy_above_hull_meV_per_atom": 21, "magnetic_order": "none"}, "notes_on_the_results": {"notes": ["A work function as low as this is doubtful, and the real one is probably higher."]}, "run_times": {"this_property": ["The learned potential PET-OMat, first guess at the structure, which DFT may not use (5 atoms): 10 s on 4 vCPUs (AMD EPYC).", "The learned potential PET-OMat, screening and relaxations of candidate slabs, 3 runs (at most 112 atoms): from 46 s (1 face) to 3.3 min (12 faces) on 16 vCPUs (AMD EPYC), summing to 4.9 min.", "r²SCAN relaxation in a fixed cell, 4 runs (cell with vacuum): from 70 s (30 atoms, 49 k-points, 5 steps) to 3.4 min (40 atoms, 30 k-points, 5 steps) on 16 vCPUs (Intel Xeon), summing to 9.4 min.", "r²SCAN single point, 6 runs: from 32 s (10 atoms, 1,071 k-points) to 4.2 min (40 atoms, 63 k-points, cell with vacuum) on 16 vCPUs, summing to 12 min.", "r²SCAN single point, 2 runs (5 atoms): 2.6 min (3,332 k-points) and 3.1 min (2,254 k-points) on 4 vCPUs (Intel Xeon).", "Together these used 7.5 vCPU-hours.", "These runs were for 4 cuts of its faces together."]}}